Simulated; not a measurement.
{"formula": "Ca3NiIn3Sn2", "space_group": "P-62m", "property": "optical response and colour of a metal", "method": {"name": "r²SCAN", "program": "dft", "known_error": "In our tests on 21 metals, its reflectance near 633 nm missed the measured one by 4 percentage points in the median, but by 19 to 28 in copper, TiN and AuAl₂, and in an earlier test by 38 in VN."}, "notes": ["The spectrum is that of independent particles, without local fields or spin–orbit coupling. The free electrons' damping isn't calculated, but taken as 0.1 eV. The transitions between bands are smeared by 0.1 eV, and their lifetimes, which would smooth peaks and dips, are left out.", "A reflectance is a flat surface's at normal incidence, and the colour is that of its mirror reflection in daylight. They and ε are means over polarisations. The film is free-standing and has that mean ε, and the sunlight is AM1.5G. The sphere is far smaller than the wavelength, and a value for a range is a mean over photon energy. The dip is the lowest clear local minimum from 390 to 750 nm, and its place is only rough.", "The lowest plasmon is taken as the first energy at which ε₁ rises through zero with an ε₂ under 2, or under 5 if that zero is sharp. The strongest peak of energy loss can lie far higher. Over 8 eV ε₁ often grazes zero, so the plasmon can be many eV wide, and another zero could have counted. Its energy hasn't been tested against measurement."], "structure": {"cell": {"a": 7.597, "c": 4.453}, "sites": [["Ca", "3f", 0.4001, 0, 0], ["Ni", "1a", 0, 0, 0], ["In", "3g", 0.7693, 0, 0.5], ["Sn", "2d", "1/3", "2/3", 0.5]], "relaxed_in": "r²SCAN", "starting_structure": "a guess, made by putting other elements into a known structure and scaling its cell"}, "values": {"unscreened_plasma_energy_of_free_electrons_eV": 3.21, "least_unscreened_plasma_energy_over_polarisations_eV": 3.14, "polarisation_of_plasmon_and_onset": "none, as they are those of the mean ε", "lowest_plasmon_eV": 12.18, "interband_onset_eV": null, "reflectance_percent": {"450 nm": 52, "550 nm": 55, "633 nm": 63, "650 nm": 63}, "permittivity_at_633_nm": {"ε1": -6.3, "ε2": 25}, "dip_in_reflectance": {"wavelength_nm": 420, "reflectance_percent": 50}, "interband_ε2": {"0.5 eV": 19, "0.75 eV": 20, "1 eV": 33, "1.25 eV": 37, "1.5 eV": 29, "2 eV": 23, "3 eV": 13, "5 eV": 4.8}, "plasmonic_quality_−ε1/ε2_at_633_nm": 0.25, "colour_CIELAB": {"L*": 80, "a*": 3, "b*": 5, "C*": 6}, "sunlight_absorbed_by_an_opaque_piece_percent": 43, "daylight_through_a_10_nm_film_percent": 23, "width_of_hyperbolic_range_eV": 0.0, "absorption_of_a_small_sphere_in_water_um2_per_um3": {"400 to 700 nm": 16, "700 to 1350 nm": 4.1}, "mean_interband_ε2_from_800_to_2500_nm": 29}, "ground_state": {"method": "r²SCAN", "program": "dft", "energy_above_hull_meV_per_atom": 43, "magnetic_order": "none"}, "notes_on_the_results": {"notes": ["The free electrons' plasma energy is 3.21 eV (3.1 across c and 3.3 along c). The mean ε₁ first rises through zero at 0.51 eV, but with an ε₂ of 27 that is too damped to count as a plasmon. The lowest zero that is sharp, or has little loss, is the plasmon at 12.18 eV.", "Up to 8 eV, the mean ε₂ of the transitions between bands has a local peak of 38 at 1.2 eV. It is already over 1 at 0.3 eV, the lowest energy that is looked at, so no onset is given. A clear window, in which it stays under 1 just above the plasmon, is looked for only where the plasmon lies under 5 eV.", "The absorption of a small sphere of it in water has no strong, clear peak between 0.5 and 5 eV, but rises to 108 μm² per μm³ by 5 eV. The sphere's plasmon needs ε₁ near −3.5 and a small ε₂.", "From 2.59 eV to 4.10 eV, ε₁ is negative for one polarisation and positive for another, and that is the widest of several such stretches. But to count as hyperbolic it has to be larger in size than ε₂ in both, and no such range is 0.05 eV wide. Within that stretch it comes nearest at 3.06 eV, where ε is −7.6 + 16i across c and 4.0 + 8.1i along c."]}, "run_times": {"this_property": ["r²SCAN single point with independent-particle optics (9 atoms, 360 k-points, 140 bands, k·p interpolation between the k-points): 2.0 min on 4 vCPUs (Intel Xeon)."]}}